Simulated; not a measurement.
{"formula": "La2Co2SiC", "space_group": "Immm", "property": "magnetocrystalline anisotropy and orbital moments", "method": {"name": "r²SCAN with spin–orbit coupling, in the projected form, by second variation, summed by tetrahedra", "program": "dft", "known_error": "On 20 ferromagnetic metals in our tests, given their measured structures and orders, it had the measured easy direction for 16 and the anisotropy constant within a factor of two for 10, but another order can reverse its sign. r²SCAN has no unique form for spins that can tilt. On 60 random magnets with small cells, in the DFT code but with smearing, older PAW data and coarser k-meshes, the spin–orbit part in its multicollinear form, which we trust less, differed from the projected form's by a median of 21%, and had the other sign for 6. In the projected form, second variation came within 10% of self-consistent runs for 56 of the 58 of those that had both."}, "notes": ["The anisotropy is for 0 K, and includes the dipolar energy. We haven't tested the orbital moments against measurements.", "The remaining notes are on the crystal's structure and ground state.", "r²SCAN puts the magnetic metals Cr, Fe and Co too low in energy beside many of their compounds, so one that has been made can seem unstable, most of all where that element is among its competing phases.", "r²SCAN can give a metal moments that are too large, or that the real one lacks, and can choose the wrong order."], "values": {"anisotropy_constant_MJ_per_m3": 0.17, "anisotropy_energy_meV_per_magnetic_atom": 0.058, "easy_axis": "[1 −3 0]", "hard_axis": "c", "direction_is_clear_of_the_k_point_error": true, "orbital_moments_μB": {"spins along [1 −3 0]": {"Co": 0.042}, "spins along [1 0.15 0]": {"Co": 0.045}}}, "structure": {"cell": {"a": 4.019, "b": 5.975, "c": 9.189}, "sites": [["La", "4i", 0, 0, 0.3102], ["Co", "4g", 0, 0.2035, 0], ["Si", "2b", 0, 0.5, 0.5], ["C", "2d", 0.5, 0, 0.5]], "relaxed_in": "r²SCAN", "starting_structure": "a guess, made by putting other elements into another crystal's structure, and relaxing or resizing it with learned potentials"}, "ground_state": {"method": "r²SCAN", "program": "dft", "energy_above_hull_meV_per_atom": 6, "magnetic_order": "antiferromagnetic"}, "notes_on_the_results": {"notes": ["In the calculated order, spins are parallel out to 2.43 Å, and opposed in all of the Co–Co pairs at 3.54 Å and in all at 4.02 Å. The real crystal's pattern can be another.", "Spin–orbit coupling is added to the collinear state by second variation. In r²SCAN the spin moments within atomic spheres are Co ±0.71 μB.", "The easiest direction is [1 −3 0]. Spins along [1 0.15 0] cost 0.058 meV per magnetic atom more, and along c, the hardest, 0.108. The barrier between the first two is K = 0.169 MJ/m³, to within about 0.009 from the k-points and how they are summed. The order has less symmetry than the crystal, and this is for the domain whose spins are reversed by the shortest step along [1 −1 1] and kept by that along [111].", "In meV per magnetic atom, the energy along [1 0.15 0] less that along [1 −3 0] is made of +0.057 from spin–orbit coupling in second variation with smearing, −0.002 from removing the smearing and +0.002 from the dipolar fields between the atoms (without a sample's shape). Half the change in each element's spin–orbit energy is La +0.052, Co +0.002, Si +0.001, C −0.001. That splits what two elements cause together equally between them, and would add up to the first part if second order were exact.", "Orbital moments are means over a site's atoms, projected on orthogonalised (Löwdin) atomic orbitals, in second variation, and positive where parallel to the atom's spin.", "The dipolar part is summed over the spin density of the run without spin–orbit coupling. It leaves out each atom's field on itself, taking an atom to be all the points that lie nearest to it.", "In its projected form, r²SCAN sees the spin density only along the direction that is being tested, so a tilt of the spins away from that direction has no exchange field.", "The finest k-mesh has 1,536 points. The directions' energies are summed on it by tetrahedra, which have no smearing but converge more slowly with the k-mesh. The density, the spin and orbital moments and the elements' shares have a Gaussian smearing of 0.1 eV. The PAW data and the cutoff, of 561 eV, are the defaults of the DFT code."]}, "run_times": {"this_property": ["r²SCAN single point (12 atoms, 192 k-points, spin-polarised): 53 s on 8 vCPUs (Intel Xeon).", "NumPy and SciPy, dipolar sum over the spin density: 8 s on 8 vCPUs (Intel Xeon).", "r²SCAN single point with force-theorem magnetic anisotropy, continued from the converged state (12 atoms, 192 k-points, 1,536-point k-mesh for the non-self-consistent bands, spin-polarised): 17 min on 8 vCPUs (Intel Xeon).", "Together these used 2.4 vCPU-hours."]}}